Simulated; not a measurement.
{"formula": "Cu6AmO8Cl", "space_group": "Fm-3m", "property": "plasma frequency and Fermi velocity", "method": {"name": "r²SCAN+U (U = 3 eV on Cu)", "program": "The DFT code and BoltzTraP2 26.3.1", "known_error": "In our tests on 28 metals, its plasma frequencies missed the measured ones by 13% in the median and were mostly too high, most of all in the magnets Fe and FeSn, at 1.7 and 2.6 times the measured."}, "notes": ["BoltzTraP2 interpolated the bands from 2112 irreducible k-points. The sums over the Fermi surface are at 300 K, without spin–orbit coupling, averaged over magnetic domains. The plasma frequency is Drude's, unscreened. All electrons are taken to have one mean free path λ, which isn't calculated. Correlations that make electrons heavier are left out.", "In reality an actinide's 5f bands are much changed by spin–orbit coupling and by correlation, which are left out, so these figures are only a rough guide wherever those bands reach the Fermi level.", "These figures depend on the U, and this method can leave a real Mott insulator metallic.", "These are the figures of the magnetic order that is given, and can change much with that order.", "The remaining notes are on the crystal's structure and ground state.", "Nearly all the compounds of Am from which the hull is built are copies of like elements' compounds, so a missing competing phase is likelier than usual.", "A partly filled 5f shell has several states in r²SCAN, and a calculation can end in one that is up to 0.1 eV per atom above the lowest, with another gap and another ranking of the magnetic orders. In our tests against measurement, r²SCAN bound trivalent americium too weakly, by about 0.8 eV for each Am atom, and tetravalent by 0.4. So it can make americium divalent where it really isn't.", "The ground state's moments on americium are the spins alone, without the orbital moments that spin–orbit coupling brings. In trivalent americium, the usual kind, the orbital moment cancels the spin, so americium may really have no moment.", "r²SCAN puts the filled 5f levels of americium too high and the empty ones too low, which can close a gap, and then makes its magnetic order unreliable.", "r²SCAN+U can choose the wrong magnetic order, or give one to a crystal that really has none."], "caution": "Some of these results are doubtful; see the notes after them.", "values": {"plasma_frequency_eV": 0.6, "rms_fermi_velocity_1e5_m_per_s": 1.21, "resistivity_times_mean_free_path_1e-16_ohm_m2": 221, "spin_polarisation_of_current_percent": 100}, "structure": {"cell": {"a": 9.268}, "sites": [["Cu", "24d", 0, 0.25, 0.25], ["Am", "4a", 0, 0, 0], ["Cl", "4b", 0.5, 0.5, 0.5], ["O", "32f", 0.1433, 0.1433, 0.1433]], "relaxed_in": "r²SCAN+U (U = 3 eV on Cu)", "starting_structure": "a guess, made by putting other elements into another crystal's structure, with its cell estimated from like compounds, by learned potentials and a fit to DFT's volumes"}, "ground_state": {"method": "r²SCAN+U", "program": "dft", "energy_above_hull_meV_per_atom": 0, "magnetic_order": "ferrimagnetic", "kind_of_order_is_decided_in_this_method": false}, "notes_on_the_results": {"notes": ["The mean plasma frequency is 0.60 eV for the majority spin and 0.00 eV for the minority spin, which add in squares. In these sums the two spins have 0.12 and 0.00 states per eV and atom. With one relaxation time, the current's spin polarisation is 100%, in favour of the majority spin.", "In this method it has few carriers, whose number rests on a slight overlap of the bands, so these figures are only rough.", "The remaining notes are on the crystal's structure and ground state.", "The magnetic order is undecided, since the lowest states are too close to rank with confidence.", "In its magnetic order, a distortion strains the crystal by up to 1.5% and shifts atoms by up to 0.05 Å, which is averaged out in the structure that is given.", "The crystal comes out as a metal with its U, which suits insulators: a U favours moments, and an order of charges or orbitals that would open a gap can be missed.", "Spin–orbit coupling takes the ground state's density of states at the Fermi level from 0.15 to 0.10 per eV per atom."]}, "run_times": {"this_property": ["r²SCAN+U single point with band energies, 12 runs (16 atoms, 8×8×8 k-mesh, spin-polarised): from 2.1 min (bands at 422 k-points) to 4.8 min (bands at 423 k-points) on 16 vCPUs (Intel Xeon), summing to 39 min.", "BoltzTraP2, band interpolation and Boltzmann transport, 4 runs (16 atoms, 6 bands): from 2 s (100 irreducible k-points) to 17 s (2,112 irreducible k-points) on 4 vCPUs, summing to 25 s.", "Together these used 11 vCPU-hours."]}}